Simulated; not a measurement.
{"formula": "Ca4(CN2)N2", "space_group": "Pnma", "property": "point defect", "of": {"defect": "interstitial N"}, "method": {"name": "DD-RSH-CAM supercell at one k-point, with the atoms held where r²SCAN left them after a search in PBEsol, and corrected for its size", "program": "VASP 6.6.1, with our DFT code for the band gap and the permittivities, and pydefect 0.10.1 for the correction"}, "notes": ["Charges from +3 to −3 were calculated, in a supercell of 108 atoms whose images lie 10.7 Å apart. There, at one mean-value k-point, away from Γ, VASP relaxed 25 defect structures with PBEsol, and then, with r²SCAN, the best at each charge that the defect held. A relaxation stops, often at its first step in the second functional, once it is predicted to gain under 4 meV more in the first or 8 meV in the second, and that gain is counted. One that runs out of steps may have up to 50 meV left. The size correction (after Kumagai and Oba) uses a static permittivity of 14.1 to 16.0 by axis.", "Each charge's spin was chosen at a k-point that splits degenerate levels, and in PBEsol unless another came close there, so a higher one may be the true one. Only its likeliest places were calculated, so a lower one may have been missed. Only the nearest neighbours are listed, so longer bonds may be left out.", "The remaining notes are on the crystal's structure and ground state.", "The gap in r²SCAN is typically 20 to 30% too narrow, by our tests."], "caution": "Some of these results are doubtful; see the notes after them.", "structure": {"cell": {"a": 11.414, "b": 3.555, "c": 13.841}, "sites": [["Ca", "4c", 0.1133, 0.25, 0.1718], ["Ca", "4c", 0.1403, 0.25, 0.7605], ["Ca", "4c", 0.3764, 0.25, 0.8845], ["Ca", "4c", 0.3797, 0.25, 0.46], ["C", "4c", 0.3603, 0.25, 0.0873], ["N", "4c", 0.2332, 0.25, 0.3154], ["N", "4c", 0.2672, 0.25, 0.0423], ["N", "4c", 0.4543, 0.25, 0.1318], ["N", "4c", 0.5003, 0.25, 0.6167]], "relaxed_in": "r²SCAN", "starting_structure": "a calculated one from the Materials Project"}, "values": {"host_band_gap_eV": 3.42, "stable_charges": [2, 1, 0, -1, -3], "transition_levels": [{"charges": "+2/+1", "above_valence_band_eV": 0.44, "below_conduction_band_eV": 2.99}, {"charges": "+1/0", "above_valence_band_eV": 1.72, "below_conduction_band_eV": 1.7}, {"charges": "0/-1", "above_valence_band_eV": 2.52, "below_conduction_band_eV": 0.9}, {"charges": "-1/-3", "above_valence_band_eV": 2.75, "below_conduction_band_eV": 0.67}]}, "ground_state": {"method": "r²SCAN", "program": "our DFT code", "energy_above_hull_meV_per_atom": 0, "magnetic_order": "none"}, "notes_on_the_results": {"notes": ["VASP then ran DD-RSH-CAM on eight of the defect's structures and on the perfect cell, with the atoms held. Those are the states that were stable in r²SCAN or might become so, and the hybrid hasn't tested any other charge. The valence-band top is the perfect cell's highest level, moved by r²SCAN's step from its k-point to the true top, and the gap of 3.4 eV is DD-RSH-CAM's by our DFT code. DD-RSH-CAM's share of exact exchange falls from 100% at short range to 22% at long range, which is the inverse of the crystal's electronic permittivity, and is half way between at 0.4 Å.", "As the Fermi level rises through the gap, the defect's charge goes from +2 to +1, then 0, then −1, then −3. (+2/+1) lies 0.44 eV above the valence-band top and 2.99 eV below the conduction-band bottom. (+1/0) lies 1.72 eV above the valence-band top and 1.70 eV below the conduction-band bottom. (0/−1) lies 2.52 eV above the valence-band top and 0.90 eV below the conduction-band bottom. (−1/−3) lies 2.75 eV above the valence-band top and 0.67 eV below the conduction-band bottom. It takes more than one electron at once (negative U), and there the charge −2 lies 0.34 eV higher.", "Counting from the valence-band top, the study from r²SCAN's energies, in HSE06's gap of 2.8 eV, has (+2/+1) at 0.26 eV; (+1/0) at 1.01 eV; (0/−1) at 1.77 eV; (−1/−3) at 2.09 eV. That puts (+2/+1) 2.52 eV, (+1/0) 1.77 eV, (0/−1) 1.02 eV and (−1/−3) 0.70 eV below HSE06's conduction-band bottom.", "At a charge of −3, it has 1 C at 1.36 Å. At a charge of −1, it has 1 N at 1.50 Å. At a charge of 0, with one unpaired electron and 89% of the atoms' spin on two N, it has 1 N at 1.37 Å. At a charge of +1, with two unpaired electrons and 86% of the atoms' spin on two N, it has 1 N at 1.27 Å, and one N atom has moved 0.7 Å away from it. At a charge of +2, with one unpaired electron and 84% of the atoms' spin on three N, it has 1 N at 1.23 Å.", "At a charge of +3, DD-RSH-CAM leaves a force of 3.4 eV/Å, net of any in the perfect cell, on an atom of a localised state that misses being stable by 0.40 eV, so that state might gain up to some tenths of an eV by relaxing.", "In the study in r²SCAN, the last hole at a charge of +2 is bound hardly more deeply, if at all, than one that traps itself in the perfect crystal, which gains 0.31 eV with its self-interaction avoided. So it may belong or pass to the host, and that charge may not be stable."], "on_the_method": {"known_error": "This sort of defect wasn't checked systematically, but donors' levels deeper than 0.1 eV were 0.4 eV from measured ones on average, and anion vacancies' 0.2 eV."}}, "run_times": {"this_property": ["Our DFT code, r²SCAN DFPT permittivity and Born charges with their ground state (36 atoms, 28 k-points, further k-points of its own for the field's response): 58 s on 16 vCPUs (AMD EPYC).", "Our DFT code, RPA@r²SCAN dielectric matrix at one q-point with its ground state (36 atoms, 3 k-points, 2,343 empty bands, 100 eV screening cutoff): 4.8 min on 16 vCPUs (Intel Xeon).", "Our DFT code, DD-RSH-CAM single point (36 atoms, 24 k-points): 2.9 min on 32 vCPUs (AMD EPYC).", "Our DFT code, DD-RSH-CAM's screened stand-in single point with band energies (36 atoms, 24 k-points, bands at 1 k-point): 4.5 min on 32 vCPUs (Intel Xeon).", "Our DFT code, r²SCAN single point (36 atoms, 20 k-points): 26 s on 4 vCPUs (Intel Xeon Platinum 8259CL).", "Our DFT code, HSE06 single point with band energies (36 atoms, 24 k-points, bands at 1 k-point): 2.7 min on 32 vCPUs (Intel Xeon).", "Our DFT code, r²SCAN single point with band energies (36 atoms, 48 k-points, bands at 4 k-points): 22 s on 4 vCPUs (AMD EPYC 9R45).", "Our DFT code, r²SCAN DFPT Γ-point phonons, permittivity and Born charges with their ground state (36 atoms, 28 k-points, further k-points of its own for the field's response): 89 s on 16 vCPUs (AMD EPYC).", "pydefect, finite-size charge corrections, 43 runs: 2 to 7 s each on 4 vCPUs, summing to 2.0 min.", "Its runs, timed or not, include those on the perfect crystal, and the semilocal search for the defect's structures."]}}